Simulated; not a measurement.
{"formula": "K4PdP2S8", "space_group": "P-1", "property": "infrared spectrum", "method": {"name": "r²SCAN+rVV10, from the harmonic vibrations at Γ and the Born charges, with the response to a field in r²SCAN", "program": "dft", "known_error": "In our tests of r²SCAN on 200 measured infrared and Raman lines of 41 crystals, half of the frequencies were within 1.6% and nine in ten within 7%, soft ones worst, but no intensity was compared with a measurement."}, "notes": ["By symmetry, the optical modes are 21Ag, seen in Raman spectra alone; and 21Au, seen in infrared spectra alone.", "Only a few kinds of bond are examined in naming a mode's motion, so it may also stretch others.", "The lines are at their harmonic, transverse frequencies. Stability away from Γ wasn't calculated. Intensities are areas, averaged over directions and for a mole of the formula as it's written. A relative one has the largest as 100, and is null where symmetry forbids the line. Only the main shares of the kinetic energy are given.", "The remaining notes are on the crystal's structure and ground state.", "The gap in r²SCAN+rVV10 is typically 20 to 30% too narrow, by our tests."], "structure": {"cell": {"a": 6.335, "b": 6.812, "c": 8.939, "alpha": 88.46, "beta": 81.84, "gamma": 84.4}, "sites": [["K", "2i", 0.2486, 0.7848, 0.5289], ["K", "2i", 0.2962, 0.3341, 0.1409], ["Pd", "1a", 0, 0, 0], ["P", "2i", 0.1728, 0.2719, 0.7371], ["S", "2i", 0.1369, 0.8074, 0.1923], ["S", "2i", 0.2177, 0.533, 0.8214], ["S", "2i", 0.2446, 0.2629, 0.5098], ["S", "2i", 0.3289, 0.041, 0.8492]], "relaxed_in": "r²SCAN+rVV10", "starting_structure": "a calculated one from the Materials Project"}, "values": {"infrared_active_lines": 21, "strongest_line_cm-1": 557, "its_intensity_km_per_mol": 1413, "total_intensity_km_per_mol": 3693, "highest_polar_longitudinal_frequency_cm-1": 625, "lines": [{"frequency_cm-1": 42, "symmetry": "Ag", "relative_intensity": null, "raman_active": true, "kinetic_energy": "S 48%, K 48%"}, {"frequency_cm-1": 49, "symmetry": "Au", "relative_intensity": 2, "raman_active": false, "kinetic_energy": "K 48%, S 33%, Pd 18%"}, {"frequency_cm-1": 59, "symmetry": "Ag", "relative_intensity": null, "raman_active": true, "kinetic_energy": "S 52%, K 36%"}, {"frequency_cm-1": 60, "symmetry": "Au", "relative_intensity": 1, "raman_active": false, "kinetic_energy": "K 56%, S 38%"}, {"frequency_cm-1": 79, "symmetry": "Ag", "relative_intensity": null, "raman_active": true, "kinetic_energy": "S 50%, K 39%"}, {"frequency_cm-1": 84, "symmetry": "Au", "relative_intensity": 2, "raman_active": false, "kinetic_energy": "S 42%, K 30%, Pd 28%"}, {"frequency_cm-1": 85, "symmetry": "Ag", "relative_intensity": null, "raman_active": true, "kinetic_energy": "K 52%, S 45%"}, {"frequency_cm-1": 92, "symmetry": "Ag", "relative_intensity": null, "raman_active": true, "kinetic_energy": "K 81%, S 17%"}, {"frequency_cm-1": 97, "symmetry": "Au", "relative_intensity": 7, "raman_active": false, "kinetic_energy": "K 66%, S 20%"}, {"frequency_cm-1": 100, "symmetry": "Ag", "relative_intensity": null, "raman_active": true, "kinetic_energy": "K 78%, S 19%"}, {"frequency_cm-1": 108, "symmetry": "Au", "relative_intensity": 1, "raman_active": false, "kinetic_energy": "K 50%, Pd 26%, S 22%"}, {"frequency_cm-1": 115, "symmetry": "Au", "relative_intensity": 8, "raman_active": false, "kinetic_energy": "K 63%, S 20%, Pd 16%"}, {"frequency_cm-1": 125, "symmetry": "Ag", "relative_intensity": null, "raman_active": true, "kinetic_energy": "K 63%, S 34%"}, {"frequency_cm-1": 127, "symmetry": "Au", "relative_intensity": 3, "raman_active": false, "kinetic_energy": "K 66%, S 22%"}, {"frequency_cm-1": 129, "symmetry": "Ag", "relative_intensity": null, "raman_active": true, "kinetic_energy": "S 49%, K 49%"}, {"frequency_cm-1": 132, "symmetry": "Au", "relative_intensity": 8, "raman_active": false, "kinetic_energy": "S 49%, K 38%"}, {"frequency_cm-1": 133, "symmetry": "Ag", "relative_intensity": null, "raman_active": true, "kinetic_energy": "K 54%, S 43%"}, {"frequency_cm-1": 143, "symmetry": "Ag", "relative_intensity": null, "raman_active": true, "kinetic_energy": "S 53%, K 39%"}, {"frequency_cm-1": 147, "symmetry": "Au", "relative_intensity": 1, "raman_active": false, "kinetic_energy": "S 49%, K 36%"}, {"frequency_cm-1": 157, "symmetry": "Au", "relative_intensity": 6, "raman_active": false, "kinetic_energy": "S 55%, K 33%"}, {"frequency_cm-1": 167, "symmetry": "Ag", "relative_intensity": null, "raman_active": true, "kinetic_energy": "S 53%, K 31%, P 16%"}, {"frequency_cm-1": 183, "symmetry": "Au", "relative_intensity": 1, "raman_active": false, "kinetic_energy": "S 76%, K 17%", "motion": "bends PS₄ groups"}, {"frequency_cm-1": 189, "symmetry": "Ag", "relative_intensity": null, "raman_active": true, "kinetic_energy": "S 74%, K 23%"}, {"frequency_cm-1": 207, "symmetry": "Au", "relative_intensity": 2, "raman_active": false, "kinetic_energy": "S 70%", "motion": "bends PS₄ groups"}, {"frequency_cm-1": 237, "symmetry": "Ag", "relative_intensity": null, "raman_active": true, "kinetic_energy": "S 86%", "motion": "bends PS₄ groups"}, {"frequency_cm-1": 251, "symmetry": "Ag", "relative_intensity": null, "raman_active": true, "kinetic_energy": "S 85%", "motion": "bends PS₄ groups"}, {"frequency_cm-1": 255, "symmetry": "Au", "relative_intensity": 2, "raman_active": false, "kinetic_energy": "S 73%, P 19%", "motion": "bends PS₄ groups"}, {"frequency_cm-1": 256, "symmetry": "Au", "relative_intensity": 3, "raman_active": false, "kinetic_energy": "S 84%", "motion": "bends PS₄ groups"}, {"frequency_cm-1": 259, "symmetry": "Ag", "relative_intensity": null, "raman_active": true, "kinetic_energy": "S 87%", "motion": "bends PS₄ groups"}, {"frequency_cm-1": 274, "symmetry": "Au", "relative_intensity": 6, "raman_active": false, "kinetic_energy": "S 69%, P 18%", "motion": "bends PS₄ groups"}, {"frequency_cm-1": 292, "symmetry": "Ag", "relative_intensity": null, "raman_active": true, "kinetic_energy": "S 98%", "motion": "stretches Pd–S"}, {"frequency_cm-1": 300, "symmetry": "Au", "relative_intensity": 21, "raman_active": false, "kinetic_energy": "S 62%, Pd 36%", "motion": "stretches Pd–S"}, {"frequency_cm-1": 318, "symmetry": "Au", "relative_intensity": 3, "raman_active": false, "kinetic_energy": "S 70%, Pd 29%", "motion": "stretches Pd–S"}, {"frequency_cm-1": 334, "symmetry": "Ag", "relative_intensity": null, "raman_active": true, "kinetic_energy": "S 96%", "motion": "bends PS₄ groups"}, {"frequency_cm-1": 413, "symmetry": "Au", "relative_intensity": 2, "raman_active": false, "kinetic_energy": "S 99%", "motion": "stretches P–S symmetrically"}, {"frequency_cm-1": 416, "symmetry": "Ag", "relative_intensity": null, "raman_active": true, "kinetic_energy": "S 99%", "motion": "stretches P–S symmetrically"}, {"frequency_cm-1": 496, "symmetry": "Ag", "relative_intensity": null, "raman_active": true, "kinetic_energy": "P 63%, S 37%", "motion": "stretches P–S antisymmetrically"}, {"frequency_cm-1": 501, "symmetry": "Au", "relative_intensity": 14, "raman_active": false, "kinetic_energy": "P 60%, S 39%", "motion": "stretches P–S antisymmetrically"}, {"frequency_cm-1": 557, "symmetry": "Au", "relative_intensity": 100, "raman_active": false, "kinetic_energy": "P 61%, S 39%", "motion": "stretches P–S antisymmetrically"}, {"frequency_cm-1": 569, "symmetry": "Ag", "relative_intensity": null, "raman_active": true, "kinetic_energy": "P 62%, S 38%", "motion": "stretches P–S antisymmetrically"}, {"frequency_cm-1": 596, "symmetry": "Au", "relative_intensity": 68, "raman_active": false, "kinetic_energy": "P 63%, S 37%", "motion": "stretches P–S antisymmetrically"}, {"frequency_cm-1": 599, "symmetry": "Ag", "relative_intensity": null, "raman_active": true, "kinetic_energy": "P 64%, S 36%", "motion": "stretches P–S antisymmetrically"}]}, "ground_state": {"method": "r²SCAN+rVV10", "program": "dft", "energy_above_hull_meV_per_atom": 0, "magnetic_order": "none"}, "notes_on_the_results": {"notes": ["The Born charges, as means over directions and each element's atoms, are 1.23 for K, 0.19 for Pd, 2.67 for P and −1.30 for S. A line's dipole needn't follow from the mean Born charges, since their principal values run from −0.32 to 0.93 for Pd, from 1.13 to 4.10 for P and from −2.95 to −0.55 for S."]}, "run_times": {"this_property": ["r²SCAN+rVV10 finite-difference Γ-point phonons with their ground state (15 atoms, 40 k-points): 2.7 min on 16 vCPUs (AMD EPYC).", "r²SCAN DFPT permittivity and Born charges with their ground state (15 atoms, 40 k-points, further k-points of its own for the field's response): 27 s on 16 vCPUs (AMD EPYC).", "Together these used 51 vCPU-minutes."]}}